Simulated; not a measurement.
{"formula": "K2FeGe3Se8", "space_group": "P2_1", "property": "magnetic order and moments", "units": {"net spin moment": "μB per formula unit", "spin moment of Fe": "μB"}, "notes": ["An atom's calculated moment is the spin within a sphere whose radius is about 0.4 of its shortest bond. That isn't what is measured: in an ionic crystal it leaves out part of the ion's spin, a tenth in one test. So no difference from a measured moment is worked out.", "A ground state's magnetic order is among collinear orders.", "A ground state's net spin moment is of the spins alone.", "A ground state's spin moment of Fe is of the spin within an atomic sphere.", "A hybrid's magnetic order is among a few collinear orders from r²SCAN's search.", "The starting structure is a calculated one from the Materials Project, with 56 atoms in the primitive cell.", "The ground states with a U are in PBE+U (U = 3.5 eV on Fe).", "Each ground state has the lowest of a few collinear magnetic orders, which needn't be the real crystal's.", "A method without structure_from relaxed the crystal itself. Its time sums all of its runs on this crystal, with any search of magnetic orders. A method with structure_from starts from that ground state, whose runs its time leaves out, and so does one with relaxed_again_from, which then relaxes the crystal by its own method. Runs on elements and free atoms, which many crystals share, are mostly left out too. Machines differ, so like runs' times can differ severalfold. K-points are counted before symmetry."], "notes_on_several_methods": [{"methods": ["LDA", "PBEsol", "optB86b-vdW", "PBE+D3", "rev-vdW-DF2", "vdW-DF-cx", "vdW-DF3-opt2"], "note": "The ground state's runs didn't search the filling of the open d or f shell, so a state of lower energy, perhaps with a gap, may have been missed."}], "caution": "Some of these results are doubtful; see the notes after them.", "calculated": {"the local density approximation": [{"method": "LDA", "program": "our DFT code", "qualified_as": {"net spin moment": "in its own antiferromagnetic order"}, "values": {"magnetic order": "antiferromagnetic", "net spin moment": 0.0, "spin moment of Fe": 2.88}, "vCPU_hours": 50, "longest_run": "Our DFT code, LDA single point with band energies (112 atoms, 36 k-points, bands at 57 k-points, spin-polarised): 51 min on 16 vCPUs (Intel Xeon)"}], "GGAs": [{"method": "BLYP", "program": "our DFT code", "caution": "Some of these results are doubtful; see the notes after them.", "values": {"magnetic order": "ferrimagnetic", "net spin moment": 0.0, "spin moment of Fe": 3.16}, "vCPU_hours": 23, "longest_run": "Our DFT code, BLYP relaxation (56 atoms, 16 k-points, spin-polarised, 8 steps): 14 min on 16 vCPUs (Intel Xeon)"}, {"method": "PBE", "program": "VASP 6.6.1", "qualified_as": {"magnetic order": "undecided", "net spin moment": "in its own antiferromagnetic order"}, "values": {"magnetic order": "antiferromagnetic", "net spin moment": 0.0, "spin moment of Fe": 3.12}}, {"method": "PBE", "program": "our DFT code", "qualified_as": {"net spin moment": "in its own antiferromagnetic order"}, "values": {"magnetic order": "antiferromagnetic", "net spin moment": 0.0, "spin moment of Fe": 3.12}, "vCPU_hours": 33, "longest_run": "Our DFT code, PBE single point with band energies (112 atoms, 15 k-points, bands at 27 k-points, spin-polarised): 55 min on 16 vCPUs (Intel Xeon)"}, {"method": "PBEsol", "program": "our DFT code", "qualified_as": {"magnetic order": "undecided", "net spin moment": "in its own antiferromagnetic order"}, "values": {"magnetic order": "antiferromagnetic", "net spin moment": 0.0, "spin moment of Fe": 3.02}, "vCPU_hours": 42, "longest_run": "Our DFT code, PBEsol single point with band energies (112 atoms, 30 k-points, bands at 59 k-points, spin-polarised): 33 min on 16 vCPUs (AMD EPYC)"}, {"method": "PBEsol", "program": "VASP 6.6.1", "qualified_as": {"magnetic order": "undecided", "net spin moment": "in its own antiferromagnetic order"}, "values": {"magnetic order": "antiferromagnetic", "net spin moment": 0.0, "spin moment of Fe": 3.02}}, {"method": "revPBE", "program": "our DFT code", "caution": "Some of these results are doubtful; see the notes after them.", "values": {"magnetic order": "ferrimagnetic", "net spin moment": 0.0, "spin moment of Fe": 3.19}, "vCPU_hours": 23, "longest_run": "Our DFT code, revPBE single point (112 atoms, 18 k-points, spin-polarised): 7.7 min on 16 vCPUs (AMD EPYC)"}, {"method": "RPBE", "program": "our DFT code", "caution": "Some of these results are doubtful; see the notes after them.", "values": {"magnetic order": "ferrimagnetic", "net spin moment": 0.0, "spin moment of Fe": 3.22}, "vCPU_hours": 23, "longest_run": "Our DFT code, RPBE relaxation (56 atoms, 16 k-points, spin-polarised, 8 steps): 11 min on 16 vCPUs (AMD EPYC)"}], "GGAs with dispersion forces": [{"method": "optB86b-vdW", "program": "VASP 6.6.1", "qualified_as": {"magnetic order": "undecided", "net spin moment": "in its own antiferromagnetic order"}, "values": {"magnetic order": "antiferromagnetic", "net spin moment": 0.0, "spin moment of Fe": 3.08}}, {"method": "PBE+D3", "program": "our DFT code", "qualified_as": {"magnetic order": "undecided", "net spin moment": "in its own antiferromagnetic order"}, "caution": "Some of these results are doubtful; see the notes after them.", "values": {"magnetic order": "antiferromagnetic", "net spin moment": 0.0, "spin moment of Fe": 3.06}, "vCPU_hours": 32, "longest_run": "Our DFT code, PBE+D3 single point with band energies (56 atoms, 60 k-points, bands at 106 k-points, spin-polarised): 12 min on 16 vCPUs (AMD EPYC)"}, {"method": "rev-vdW-DF2", "program": "VASP 6.6.1", "qualified_as": {"magnetic order": "undecided", "net spin moment": "in its own antiferromagnetic order"}, "values": {"magnetic order": "antiferromagnetic", "net spin moment": 0.0, "spin moment of Fe": 3.08}}, {"method": "vdW-DF-cx", "program": "VASP 6.6.1", "qualified_as": {"magnetic order": "undecided", "net spin moment": "in its own antiferromagnetic order"}, "values": {"magnetic order": "antiferromagnetic", "net spin moment": 0.0, "spin moment of Fe": 3.07}}, {"method": "vdW-DF3-opt2", "program": "VASP 6.6.1", "qualified_as": {"magnetic order": "undecided", "net spin moment": "in its own antiferromagnetic order"}, "caution": "Some of these results are doubtful; see the notes after them.", "values": {"magnetic order": "antiferromagnetic", "net spin moment": 0.0, "spin moment of Fe": 3.06}, "notes_on_the_results": {"notes": ["Started afresh as the opposed orders were, parallel spins lie at −524 meV per Fe too, with another filling of the orbitals. So the differences from parallel spins in the list aren't couplings of the spins and aren't counted as such, and the order is in doubt."]}}], "meta-GGAs": [{"method": "LAK", "program": "VASP 6.6.1", "qualified_as": {"magnetic order": "undecided"}, "values": {"magnetic order": "ferrimagnetic", "net spin moment": 0.0, "spin moment of Fe": 3.44}}, {"method": "MS2", "program": "VASP 6.6.1", "qualified_as": {"magnetic order": "undecided"}, "values": {"magnetic order": "ferrimagnetic", "net spin moment": 0.0, "spin moment of Fe": 3.25}}, {"method": "r²SCAN", "program": "our DFT code", "qualified_as": {"net spin moment": "in its own antiferromagnetic order"}, "values": {"magnetic order": "antiferromagnetic", "net spin moment": 0.0, "spin moment of Fe": 3.33}, "vCPU_hours": 35, "longest_run": "Our DFT code, r²SCAN single point with band energies (112 atoms, 18 k-points, bands at 41 k-points, spin-polarised): 23 min on 16 vCPUs (AMD EPYC)"}, {"method": "r²SCAN", "program": "VASP 6.6.1", "qualified_as": {"magnetic order": "undecided"}, "values": {"magnetic order": "ferrimagnetic", "net spin moment": 0.0, "spin moment of Fe": 3.33}}, {"method": "r²SCAN+D3", "program": "our DFT code", "qualified_as": {"net spin moment": "in its own antiferromagnetic order"}, "caution": "Some of these results are doubtful; see the notes after them.", "values": {"magnetic order": "antiferromagnetic", "net spin moment": 0.0, "spin moment of Fe": 3.31}, "vCPU_hours": 33, "longest_run": "Our DFT code, r²SCAN+D3 single point with band energies (112 atoms, 18 k-points, bands at 42 k-points, spin-polarised): 24 min on 16 vCPUs (AMD EPYC)"}, {"method": "r²SCAN+D4", "program": "our DFT code", "qualified_as": {"net spin moment": "in its own antiferromagnetic order"}, "values": {"magnetic order": "antiferromagnetic", "net spin moment": 0.0, "spin moment of Fe": 3.32}, "vCPU_hours": 29, "longest_run": "Our DFT code, r²SCAN+D4 single point with band energies (112 atoms, 18 k-points, bands at 42 k-points, spin-polarised): 21 min on 16 vCPUs (AMD EPYC)"}, {"method": "r²SCAN+rVV10", "program": "our DFT code", "qualified_as": {"net spin moment": "in its own antiferromagnetic order"}, "values": {"magnetic order": "antiferromagnetic", "net spin moment": 0.0, "spin moment of Fe": 3.31}, "vCPU_hours": 34, "longest_run": "Our DFT code, r²SCAN+rVV10 single point with band energies (112 atoms, 18 k-points, bands at 42 k-points, spin-polarised): 25 min on 16 vCPUs (AMD EPYC)"}], "functionals with a Hubbard U": [{"method": "PBE+U", "program": "our DFT code", "values": {"magnetic order": "ferrimagnetic", "net spin moment": 0.0, "spin moment of Fe": 3.45}, "vCPU_hours": 24, "longest_run": "Our DFT code, PBE+U single point (56 atoms, 36 k-points, spin-polarised): 7.5 min on 16 vCPUs (Intel Xeon)"}], "hybrid functionals": [{"method": "B3LYP", "program": "our DFT code", "qualified_as": {"magnetic order": "undecided"}, "caution": "Some of these results are doubtful; see the notes after them.", "values": {"magnetic order": "ferrimagnetic", "net spin moment": 0.0, "spin moment of Fe": 3.46}, "vCPU_hours": 147, "longest_run": "Our DFT code, B3LYP single point (56 atoms, 2 k-points, spin-polarised): 1.9 h on 32 vCPUs (Intel Xeon)"}, {"method": "HSE06", "program": "our DFT code", "qualified_as": {"magnetic order": "undecided"}, "values": {"magnetic order": "ferrimagnetic", "net spin moment": 0.0, "spin moment of Fe": 3.5}, "vCPU_hours": 159, "longest_run": "Our DFT code, HSE06 single point (56 atoms, 2 k-points, spin-polarised): 2.1 h on 32 vCPUs (Intel Xeon)"}, {"method": "HSE06+D3", "program": "our DFT code", "qualified_as": {"magnetic order": "undecided"}, "caution": "Some of these results are doubtful; see the notes after them.", "values": {"magnetic order": "ferrimagnetic", "net spin moment": 0.0, "spin moment of Fe": 3.46}, "vCPU_hours": 134, "longest_run": "Our DFT code, HSE06+D3 single point (56 atoms, 2 k-points, spin-polarised): 89 min on 32 vCPUs (Intel Xeon)"}, {"method": "HSEsol", "program": "our DFT code", "qualified_as": {"magnetic order": "undecided"}, "values": {"magnetic order": "ferrimagnetic", "net spin moment": 0.0, "spin moment of Fe": 3.45}, "vCPU_hours": 1244, "longest_run": "Our DFT code, HSEsol single point with band energies, unfinished (56 atoms, 4 k-points, bands at 1 k-point, spin-polarised): 10 h on 32 vCPUs (AMD EPYC)"}, {"method": "PBE0", "program": "our DFT code", "qualified_as": {"magnetic order": "undecided"}, "values": {"magnetic order": "ferrimagnetic", "net spin moment": 0.0, "spin moment of Fe": 3.5}, "vCPU_hours": 131, "longest_run": "Our DFT code, PBE0 single point (56 atoms, 2 k-points, spin-polarised): 83 min on 32 vCPUs (Intel Xeon)"}, {"method": "r²SCAN0", "program": "our DFT code", "qualified_as": {"magnetic order": "undecided"}, "values": {"magnetic order": "ferrimagnetic", "net spin moment": 0.0, "spin moment of Fe": 3.56}, "vCPU_hours": 97, "longest_run": "Our DFT code, r²SCAN0 single point (56 atoms, 2 k-points, spin-polarised): 45 min on 32 vCPUs (AMD EPYC)"}, {"method": "r²SCANh", "program": "our DFT code", "qualified_as": {"magnetic order": "undecided"}, "values": {"magnetic order": "ferrimagnetic", "net spin moment": 0.0, "spin moment of Fe": 3.44}, "vCPU_hours": 92, "longest_run": "Our DFT code, r²SCANh single point (56 atoms, 2 k-points, spin-polarised): 52 min on 32 vCPUs (Intel Xeon)"}]}, "without_a_value": [{"methods": ["AM05 in VASP", "BEEF-vdW in VASP", "vdW-DF2 in VASP", "optB88-vdW in VASP", "r²SCAN in ABINIT", "revTPSS in VASP", "r²SCAN-L in VASP"], "why": "It gave no result. It was stopped before it finished."}, {"methods": ["rVV10 in VASP"], "why": "It gave no result. The electrons settled in another state when the bands were calculated."}, {"methods": ["OFR2 in VASP"], "why": "Our set-up doesn't run it."}, {"methods": ["SCAN in VASP"], "why": "Our set-up doesn't run it."}, {"methods": ["linear response for U and V", "linear response for U and V in r²SCAN"], "why": "Our set-up doesn't run it: At this cell's size and symmetry, the linear response could outlast the time that a run is given here."}], "notes_on_the_results": {"notes_on_several_methods": [{"methods": ["BLYP", "revPBE", "RPBE", "B3LYP"], "note": "Its relaxation moved far from the starting structure, so its bonding may differ from the real crystal's."}, {"methods": ["PBE+D3", "revPBE+D3", "r²SCAN+D3", "HSE06+D3"], "note": "D3's coefficients change steeply with this crystal's size, which may have given it a false cell, energy, modulus or magnetic order."}]}}